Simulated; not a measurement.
{"formula": "ScPt", "space_group": "Cmcm", "property": "electric field gradients and quadrupole couplings", "method": {"name": "r²SCAN", "program": "dft", "known_error": "These runs use's own PAW data, which differ from the ground state's."}, "notes": ["The gradients are for atoms at rest. Vzz is the tensor's principal value of largest size. A coupling is the size of eQVzz/h, for the isotope's tabulated quadrupole moment Q (Stone, IAEA, INDC(NDS)-0833, 2021). A site's number counts its element's sites in the structure's order.", "Spin–orbit coupling is left out, which can move the gradients at and beside Pt. In our tests it moved some heavy elements' by next to nothing, and Bi's in Bi₂Se₃ by over half."], "caution": "Some of these results are doubtful; see the notes after them.", "values": {"sites": {"Sc1": {"Vzz_1e21_V_per_m2": -1.29, "asymmetry": 0.55, "isotope": "45Sc", "quadrupole_coupling_size_MHz": 6.88, "highest_NQR_line_MHz": 1.43}, "Sc2": {"Vzz_1e21_V_per_m2": -0.88, "asymmetry": 0.56, "isotope": "45Sc", "quadrupole_coupling_size_MHz": 4.69, "highest_NQR_line_MHz": 0.971}, "Pt1": {"Vzz_1e21_V_per_m2": 13.5, "asymmetry": 0.95, "Vzz_axis": "along a"}, "Pt2": {"Vzz_1e21_V_per_m2": -14.1, "asymmetry": 0.9, "Vzz_axis": "along c"}}}, "structure": {"cell": {"a": 3.398, "b": 19.407, "c": 4.394}, "sites": [["Sc", "4c", 0, 0.0596, 0.25], ["Sc", "4c", 0, 0.8072, 0.25], ["Pt", "4c", 0, 0.4418, 0.25], ["Pt", "4c", 0, 0.6675, 0.25]], "relaxed_in": "r²SCAN", "starting_structure": "a calculated one from the Open Quantum Materials Database"}, "ground_state": {"method": "r²SCAN", "program": "dft", "energy_above_hull_meV_per_atom": 0, "magnetic_order": "none"}, "notes_on_the_results": {"notes": ["By Löwdin's projections in the DFT code, Pt1's d orbitals hold 9.05 electrons, and dxy + dx²−y² − (dxz + dyz)/2 − dz² is −0.03, with z along the axis of Vzz; Pt2's d orbitals hold 9.04 electrons, and dxy + dx²−y² − (dxz + dyz)/2 − dz² is +0.01, with z along the axis of Vzz. These counts move charge from anions to cations, so they compare only between sites with like neighbours, and to about 0.03 electron. A positive imbalance makes Vzz more positive, but uneven p orbitals, which aren't counted, often outweigh it.", "The gradient at Pt1 and Pt2 is what is left of large parts that cancel.", "At Sc1 and Sc2, a coarser mesh of k-points may change the gradient by up to a quarter, or by 0.04 × 10²¹ V/m² where it is small.", "We haven't compared a gradient at Pt1 and Pt2 with measurement, so the known error doesn't cover it.", "Where the asymmetry is near 1, Vzz's sign and axis say little."]}, "run_times": {"this_property": ["r²SCAN single point with electric field gradients (8 atoms, 2,750 k-points): 3.6 min on 4 vCPUs (Intel Xeon).", "r²SCAN single point with electric field gradients on a coarser k-mesh as a check (8 atoms, 1,280 k-points): 77 s on 4 vCPUs (Intel Xeon).", "r²SCAN single point (8 atoms, 640 k-points): 44 s on 4 vCPUs (Intel Xeon).", "Together these used 23 vCPU-minutes."]}}